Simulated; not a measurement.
{"formula": "CoGa3", "space_group": "P4_2/mnm", "property": "relaxed structure and ground state", "method": {"name": "MS2", "program": "VASP 6.6.1", "in_general": "The crystal is relaxed with density functional theory in VASP, a plane-wave PAW code, using MS2, a meta-GGA functional, with spin. DFT starts from a learned potential's guess (PET-MAD or PET-OMat) where that lies near the starting structure, and from the starting structure too where the guess goes far. A few collinear magnetic orders are tried wherever a moment survives, and the relaxation keeps the starting symmetry unless such an order lowers it. All this is at 0 K, for perfectly ordered crystals, without zero-point energy, spin–orbit coupling, a Hubbard U or long-range dispersion forces. VASP gives the energies, forces and stresses, and our own optimiser moves the atoms and the cell, with the stress corrected for the finite cutoff. In our tests, runs on one structure settled in states up to 0.17 eV per atom apart, and volumes were up to 8% too small."}, "values": {"volume_Å3_per_atom": 15.14, "density_g_per_cm3": 7.35, "formation_energy_eV_per_atom": -0.228, "band_gap_eV": 0.0, "magnetic_order": "none"}, "structure": {"cell": {"a": 6.167, "c": 6.367}, "sites": [["Co", "4f", 0.1538, 0.1538, 0], ["Ga", "4c", 0, 0.5, 0], ["Ga", "8j", 0.3477, 0.3477, 0.2554]], "relaxed_in": "MS2", "starting_structure": "a measured one from the Crystallography Open Database", "before_relaxation": {"space_group": "P4_2/mnm", "cell": {"a": 6.23, "c": 6.431}, "sites": [["Co", "4f", 0.1538, 0.1538, 0], ["Ga", "4c", 0, 0.5, 0], ["Ga", "8j", 0.348, 0.348, 0.2546]]}}, "measured": ["Measured at an unlisted temperature: a = 6.230 Å and c = 6.431 Å (Journal of Solid State Chemistry 164, 100, 2002; COD 1536084). The relaxed volume is 3.0% smaller. In the measured cell, the relaxed fractional coordinates put every atom within 0.01 Å of its measured place."], "notes_on_the_results": {"notes": ["Relaxed CoGa₃: space group P4_2/mnm, 16 atoms in the primitive cell, 15.14 Å³ per atom, 7.35 g/cm³", "Neighbours: Co has 8 Ga (2 at 2.34, 2 at 2.35 and 4 at 2.45 Å) and 1 Co at 2.68 Å. Ga1 has 2 Co at 2.34 Å (180° apart) and 8 Ga (4 at 2.81 and 4 at 2.85 Å). Ga2 has 3 Co (1 at 2.35 and 2 at 2.45 Å) and 5 Ga (1 at 2.66, 2 at 2.81 and 2 at 2.85 Å).", "Formation energy: −0.228 eV per atom, from ferromagnetic fcc Co (space group Fm-3m, not its usual form) and α-Ga (space group Cmce).", "Magnetism: no moments. No lower state came from starting with parallel or opposed spins.", "Band gap (MS2): none, so it is a metal. Its electrons could fill whole bands, but these overlap the next by at least 0.75 eV. The density of states at the Fermi level, averaged over about 0.1 eV, is 0.19 per eV per atom."]}, "run_times": {"this_calculation": ["VASP, MS2 single point, 4 runs (16 atoms, light settings): from 6.8 min (3×3×3 k-mesh, spin-polarised) to 8.8 min (128 k-points) on 4 vCPUs, summing to 31 min.", "VASP, MS2 single point, 9 runs: from 4.8 min (16 atoms, 5×5×5 k-mesh, spin-polarised, light settings) to 35 min (32 atoms, 48 k-points, spin-polarised, light settings) on 16 vCPUs, summing to 2.3 h.", "The learned potential PET-OMat, finite-difference Hessian to precondition DFT's relaxation, 2 runs (16 atoms): 10 s each on 4 vCPUs (AMD EPYC).", "VASP, MS2 relaxation, 2 runs (16 atoms): 14 min (200 k-points, 3 steps) and 24 min (5×5×5 k-mesh, 5 steps) on 16 vCPUs.", "VASP, MS2 single point with band energies (16 atoms, 192 k-points, bands at 267 k-points): 29 min on 16 vCPUs (Intel Xeon).", "Together these used 57 vCPU-hours."]}}